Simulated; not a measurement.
{"formula": "Ba2LaNbO6", "space_group": "C2/m", "property": "point defect", "of": {"defect": "Cr on Nb's site"}, "method": {"name": "r²SCAN supercell at one k-point, searched from several starting structures in PBEsol, relaxed in VASP, given its energies by single points in our DFT code, corrected for its size, and set against HSE06's band edges", "program": "VASP 6.6.1 for the supercells' structures, with our DFT code for their energies, our DFT code for the band edges and the permittivity, and pydefect 0.10.1 for the correction", "known_error": "Twenty-nine levels of Ti to Cu, nearly all in tetrahedral semiconductors, were 0.2 eV from measured ones on average, but both in gaps of over 3.5 eV were 0.8 too high; formation energies were 0.5 eV off for Schottky and Frenkel pairs, nearly all in halides, and a like calculation of neutral oxygen vacancies was 0.8 eV off. All those tests but the oxygen vacancies' had VASP's energies for the supercells, and not our DFT code's. The cells weren't relaxed again in our DFT code, which would usually change the energies only slightly. A capture's relaxation and emission peak are more sensitive to that."}, "notes": ["Charges from +1 to −3 were calculated, in a supercell of 60 atoms whose images lie 10.5 Å apart. There, at one mean-value k-point, away from Γ, VASP relaxed 26 defect structures with PBEsol, and then, with r²SCAN, the best at each charge that the defect held. A relaxation stops, often at its first step in the second functional, once it is predicted to gain under 4 meV more in the first or 8 meV in the second, and that gain is counted. One that runs out of steps may have up to 50 meV left. The size correction (after Kumagai and Oba) uses a static permittivity of 35 to 61 by axis.", "Only the nearest neighbours are listed, so longer bonds may be left out. In such a compound of Nb, HSE06's gap may be too wide as well as too narrow, and the levels' depths err with it. The edges' error also passes into the formation energies of charged states, and of those with a shallow or localised carrier.", "The remaining notes are on the crystal's structure and ground state.", "In a wide-gap oxide of Ti, V, Nb, Ta, Mo or W, the gap in r²SCAN is typically 0 to 15% below the measured edge of absorption, by our tests."], "caution": "Some of these results are doubtful; see the notes after them.", "structure": {"cell": {"a": 10.529, "b": 6.092, "c": 6.171, "beta": 125.13}, "sites": [["Ba", "4i", 0.2478, 0, 0.7407], ["La", "2a", 0, 0, 0], ["Nb", "2d", 0, 0.5, 0.5], ["O", "4i", 0.2738, 0, 0.2012], ["O", "8j", 0.0402, 0.2687, 0.3152]], "relaxed_in": "r²SCAN", "starting_structure": "a measured one from the Crystallography Open Database"}, "values": {"host_band_gap_eV": 4.58, "stable_charges": [1, 0, -1, -2], "transition_levels": [{"charges": "+1/0", "above_valence_band_eV": 1.51, "below_conduction_band_eV": 3.07}, {"charges": "0/-1", "above_valence_band_eV": 2.0, "below_conduction_band_eV": 2.58}, {"charges": "-1/-2", "above_valence_band_eV": 2.64, "below_conduction_band_eV": 1.94}], "formation_energy_with_fermi_level_at_valence_band_top_eV": {"+1": 0.12, "0": 1.63, "-1": 3.64, "-2": 6.28}, "formation_energy_with_fermi_level_in_mid_gap_eV": 1.35, "growth_for_these_energies": {"favours_the_defect": "most", "chemical_potentials_from_elements_at_0_K_eV": {"Cr": -4.12, "Nb": -7.34}, "in_equilibrium_with": ["solid Ba₃Cr₂O₈ from the Materials Project", "solid BaLa₂O₄ from the Materials Project"]}, "unpaired_electrons": {"+1": 0, "0": 1, "-1": 2, "-2": 3}, "capture_of_a_carrier": {"charge_before": 0, "captures": "electron", "zero_phonon_line_eV": 2.58, "relaxation_energy_eV": 0.84, "mean_phonon_energy_meV": 75, "huang_rhys_factor": 11.2, "classical_barrier_to_nonradiative_capture_eV": 0.9, "emission_peak_if_radiative_eV": 1.74, "emission_width_at_300_K_eV": 0.62}}, "ground_state": {"method": "r²SCAN", "program": "our DFT code", "energy_above_hull_meV_per_atom": 0, "magnetic_order": "none"}, "notes_on_the_results": {"notes": ["Aligned by the mean electrostatic potential, HSE06's valence-band top lies 0.72 eV below r²SCAN's, and its conduction-band bottom 0.29 eV above r²SCAN's, whose gap is 3.58 eV with the supercell's settings. Unless it is said below, a deep level stays put while those edges move, so its depth changes by that edge's shift.", "The formation energies and levels are from single points in our DFT code with r²SCAN, at the same k-point, on the structures that VASP relaxed: the perfect cell's and the defect's at charges of +1, 0, −1, −2 and −3. The elements' energies are our DFT code's too, as the chemical potentials are. The structures, the spins, the orbitals that decide which states count and the relaxation that follows a capture are VASP's. So are r²SCAN's own gap and band edges above, and the energy by which the perfect crystal traps a carrier, which therefore compares only roughly with the energies here.", "At a charge of +1, it has 6 O at 1.83 to 1.87 Å, where Nb had 6 O at 2.01 Å. At a charge of 0, with one unpaired electron and 83% of the atoms' spin on one Cr, it has 6 O at 1.81 to 1.96 Å, where Nb had 6 O at 2.01 Å. At a charge of −1, with two unpaired electrons and 93% of the atoms' spin on one Cr, it has 6 O at 1.93 to 2.01 Å, where Nb had 6 O at 2.01 Å. At a charge of −2, with three unpaired electrons and 98% of the atoms' spin on one Cr, it has 6 O at 2.03 Å, where Nb had 6 O at 2.01 Å.", "At a charge of 0 the defect can capture an electron from the conduction-band bottom, which frees 2.58 eV. The atoms then move, by 2.0 amu^½ Å in mass-weighted distance, and give 0.84 eV to phonons, so the emission peaks at 1.74 eV. Of that relaxation, 0.37 eV is the correction for the cell's size, mostly for the ions' polarisation beyond it. The motion and its forces are only those within the cell. By the forces that set off that motion, the phonons' mean energy is 75 meV, and so the Huang–Rhys factor is 11. That makes the band 0.59 eV wide at half its height in the cold, and 0.62 eV at 300 K. The two states' parabolas cross 0.90 eV up, which is the classical barrier to capture without light. Any error in HSE06's gap passes into these energies. Stiff modes rule the phonons' mean energy, so the Huang–Rhys factor is a lower bound. This isn't the light of a transition within Cr's own d or f shells, which wasn't calculated. The electron is taken from its band's edge, though by this method it first traps itself in this crystal, by 0.20 eV, which would lower the zero-phonon line by as much. In our tests in GaN, this method's emission peaks were 0.15 to 0.9 eV too low.", "At a charge of −1 at least one starting structure didn't settle, or rearranged the whole cell, and is left out. Where Cr has a partly filled d or f shell, its levels are less sure, since r²SCAN misplaces such a shell.", "With the Fermi level at the valence-band top, the formation energy is 13.58 eV at a charge of −3. By these runs that charge is never stable, and in a larger cell the defect may not keep it.", "O₂ is taken as no richer than at 1000 K and 1 bar, and all else is at 0 K. With the Fermi level less than 1.44 eV below the conduction-band bottom its energy is below zero, so it would form until it had pushed the Fermi level back."]}, "run_times": {"this_property": ["Our DFT code, r²SCAN single point (10 atoms, 60 k-points): 10 s on 4 vCPUs (Intel Xeon).", "Our DFT code, HSE06 single point with band energies (10 atoms, 3×3×3 k-mesh, bands at 6 k-points): 24 s on 16 vCPUs (AMD EPYC).", "Our DFT code, r²SCAN single point with band energies (10 atoms, 5×5×5 k-mesh, bands at 4 k-points): 19 s on 4 vCPUs (Intel Xeon).", "Our DFT code, r²SCAN DFPT Γ-point phonons, permittivity and Born charges with their ground state (10 atoms, 60 k-points, further k-points of its own for the field's response): 18 s on 16 vCPUs (AMD EPYC).", "pydefect, finite-size charge corrections, 26 runs: 2 to 3 s each on 4 vCPUs, summing to 61 s.", "Our DFT code, r²SCAN single point, 6 runs (60 atoms, 1 k-point): from 17 s to 9.3 min (spin-polarised, charged cell) on 4 vCPUs (Intel Xeon), summing to 12 min.", "Its runs, timed or not, include those on the perfect crystal, and any on an element, but not those behind its hull of competing phases."]}}